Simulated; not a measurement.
{"formula": "SrCu2Se2", "space_group": "P-3m1", "property": "band gap under pressure", "method": {"name": "r²SCAN, from cells of slightly less and more volume with the shape and atoms relaxed, at 0 K", "program": "dft", "known_error": "In our tests of r²SCAN on nine mostly stiff crystals without moments, the gap's dE/d ln V was on average 1.0 eV from the measured one and its dE/dP 7 meV per GPa, though a soft crystal's error per GPa can be many times that."}, "notes": ["The remaining notes are on the crystal's structure and ground state.", "r²SCAN puts Cu's and Ag's filled d levels too high, so such a compound's gap is typically 0.6 to 1.1 eV too narrow, and can close."], "caution": "Some of these results are doubtful; see the notes after them.", "structure": {"cell": {"a": 4.16, "c": 7.018}, "sites": [["Sr", "1a", 0, 0, 0], ["Cu", "2d", "1/3", "2/3", 0.3707], ["Se", "2d", "1/3", "2/3", 0.7281]], "relaxed_in": "r²SCAN", "starting_structure": "a calculated one from the Alexandria database"}, "values": {"gap_slope_with_pressure_meV_per_GPa": 55.0, "gap_slope_with_log_volume_eV": -3.6, "least_direct_gap_slope_with_log_volume_eV": -3.6, "hydrostatic_bulk_modulus_GPa": 65.4}, "ground_state": {"method": "r²SCAN", "program": "dft", "energy_above_hull_meV_per_atom": 68, "band_gap_eV": 0.95, "magnetic_order": "none"}, "notes_on_the_results": {"notes": ["With 2% less and more volume (steps of 0.02 in ln V), and the shape and atoms relaxed, the pressure changes by +1.37 and −1.25 GPa, which is a bulk modulus of 65.4 GPa. Each 1% of volume changes a by 0.34% and c by 0.31%.", "The r²SCAN gap changes by +73 meV when squeezed and by −71 meV when stretched, so dE/d ln V is −3.60 eV and dE/dP is 55.0 meV per GPa.", "The gap stays direct, so the least direct gap has nearly the same slope.", "In this method a strain lowers the structure's energy, so it is mechanically unstable, and these results are for it with its symmetry kept.", "The remaining notes are on the crystal's structure and ground state.", "Another structure of this formula, one built by analogy in space group Pnma, lies 32 meV per atom below the crystal."]}, "run_times": {"this_property": ["r²SCAN relaxation in a fixed cell, 5 runs (5 atoms, 450 k-points): from 10 s (1 step) to 22 s (4 steps) on 4 vCPUs (Intel Xeon), summing to 81 s.", "r²SCAN single point with band energies, 3 runs (5 atoms, bands at 46 k-points): from 10 s (144 k-points) to 15 s (243 k-points) on 4 vCPUs (Intel Xeon), summing to 35 s.", "Together these used 7.7 vCPU-minutes."]}}